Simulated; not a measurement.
{"formula": "BaPdCr2O8", "space_group": "P-3", "property": "band gap and magnetic moments under pressure", "method": {"name": "r²SCAN, from cells of slightly less and more volume with the shape and atoms relaxed, at 0 K", "program": "dft", "known_error": "In our tests of r²SCAN on nine mostly stiff crystals without moments, the gap's dE/d ln V was on average 1.0 eV from the measured one and its dE/dP 7 meV per GPa, though a soft crystal's error per GPa can be many times that, and those tests say nothing of a magnet's slopes."}, "notes": ["The remaining notes are on the crystal's structure and ground state.", "r²SCAN can choose the wrong magnetic order, or give one to a crystal that really has none."], "caution": "The crystal's structure or ground state is in some doubt; see the notes after the results.", "values": {"gap_slope_with_pressure_meV_per_GPa": -138, "gap_slope_with_log_volume_eV": 3.66, "least_direct_gap_slope_with_log_volume_eV": 3.86, "log_moment_slope_with_log_volume": 0.04, "hydrostatic_bulk_modulus_GPa": 26.5}, "structure": {"cell": {"a": 5.247, "c": 7.489}, "sites": [["Ba", "1a", 0, 0, 0], ["Pd", "1b", 0, 0, 0.5], ["Cr", "2d", "1/3", "2/3", 0.2526], ["O", "2d", "1/3", "2/3", 0.0343], ["O", "6g", 0.0697, 0.3399, 0.3181]], "relaxed_in": "r²SCAN", "starting_structure": "a calculated one from the Alexandria database"}, "ground_state": {"method": "r²SCAN", "program": "dft", "energy_above_hull_meV_per_atom": 40, "band_gap_eV": 1.08, "magnetic_order": "ferromagnetic", "kind_of_order_is_decided_in_this_method": false}, "notes_on_the_results": {"notes": ["With 2% less and more volume (steps of 0.02 in ln V), and the shape and atoms relaxed, in the same magnetic order, the pressure changes by +0.57 and −0.49 GPa, which is a bulk modulus of 26.5 GPa. Each 1% of volume changes a by 0.49% and c by 0.02%.", "The r²SCAN gap changes by −70 meV when squeezed and by +76 meV when stretched, so dE/d ln V is 3.66 eV and dE/dP is −138.1 meV per GPa.", "The least direct gap changes by −77 meV when squeezed and by +78 meV when stretched, so its dE/d ln V is 3.86 eV and its dE/dP is −146.0 meV per GPa.", "The integral of the spin density's size, which is 0.18 μB per atom, changes by −0.09% when squeezed and by +0.08% when stretched, so d ln m/d ln V is 0.04. The net moment doesn't change.", "The remaining notes are on the crystal's structure and ground state.", "The magnetic order is undecided, since the lowest states are too close to rank with confidence.", "The gap depends on the order: in r²SCAN and on the same k-points, another state, with opposed spins and no net moment, has a gap that is 0.06 eV wider.", "Without a U, the gap in r²SCAN of a compound with moments on an open d shell can be several times too narrow."]}, "run_times": {"this_property": ["r²SCAN relaxation in a fixed cell, 5 runs (12 atoms, 192 k-points, spin-polarised): from 11 s (1 step) to 19 s (4 steps) on 16 vCPUs, summing to 75 s.", "r²SCAN single point with band energies, 3 runs (12 atoms, 192 k-points, bands at 51 k-points, spin-polarised): 12 to 13 s each on 16 vCPUs, summing to 38 s.", "Together these used 30 vCPU-minutes."]}}